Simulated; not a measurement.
{"formula": "CsHoCoSe3", "space_group": "Cmcm", "property": "electric field gradients and quadrupole couplings", "method": {"name": "r²SCAN+rVV10", "program": "our DFT code", "known_error": "In our tests on 74 crystals, none a known magnet or with a U, 83 quadrupole couplings lay typically 10% from the measured ones, but small ones can be far off, and in four salts with nearly degenerate d orbitals Fe's Mössbauer splittings were mostly 1.6 to 3 times too large."}, "notes": ["The gradients are for atoms at rest. Vzz is the tensor's principal value of largest size. A coupling is the size of eQVzz/h, for the isotope's tabulated quadrupole moment Q (Stone, IAEA, INDC(NDS)-0833, 2021). A site's number counts its element's sites in the structure's order.", "The gradients are those of the magnetic state, whose order, uneven filling of the orbitals or slight distortion can give a site a gradient or an asymmetry that the structure's symmetry forbids. Where it makes a site's atoms differ, the largest is given. An NQR line leaves out the hyperfine field of that order, which would split it.", "Any hyperfine field from the 4f moments of Ho is left out.", "The remaining notes are on the crystal's structure and ground state.", "Ho is calculated as trivalent, with its 4f electrons held in the core, so their moment and levels are left out. Its PAW file is pslibrary's, regenerated with an added f projector that was set by agreement with VASP.", "r²SCAN's large moments can open a gap in a chalcogenide or pnictide of Fe, Co or Ni that is really a metal, as FeSe is, though a real gap may also be over twice as wide.", "r²SCAN+rVV10 can choose the wrong magnetic order, or give one to a crystal that really has none."], "caution": "Some of these results are doubtful; see the notes after them.", "structure": {"cell": {"a": 4.074, "b": 15.809, "c": 10.758}, "sites": [["Cs", "4c", 0, 0.2598, 0.25], ["Ho", "4a", 0, 0, 0], ["Co", "4c", 0, 0.5356, 0.25], ["Se", "4c", 0, 0.9468, 0.25], ["Se", "8f", 0, 0.3824, 0.5618]], "relaxed_in": "r²SCAN+rVV10", "starting_structure": "a calculated one from the Materials Project"}, "values": {"sites": {"Cs": {"Vzz_1e21_V_per_m2": 6.08, "asymmetry": 0.62, "isotope": "133Cs", "quadrupole_coupling_size_MHz": 0.504, "highest_NQR_line_MHz": 0.104}, "Ho": {"Vzz_1e21_V_per_m2": null}, "Co": {"Vzz_1e21_V_per_m2": -1.32, "asymmetry": 0.95, "Vzz_axis": "along c", "isotope": "59Co", "quadrupole_coupling_size_MHz": 13.4, "highest_NQR_line_MHz": 2.59}, "Se1": {"Vzz_1e21_V_per_m2": 9.72, "asymmetry": 0.47}, "Se2": {"Vzz_1e21_V_per_m2": 10.8, "asymmetry": 0.2}}}, "ground_state": {"method": "r²SCAN+rVV10", "program": "our DFT code", "energy_above_hull_meV_per_atom": 0, "magnetic_order_without_4f_moments": "antiferromagnetic"}, "notes_on_the_results": {"notes": ["In 10²¹ V/m², Vzz comes out as +5.96 (asymmetry 0.17) at Ho. That isn't given as a value, since the 4f electrons are frozen as a round shell, which leaves out their own gradient.", "By Löwdin's projections, Co's d orbitals hold 7.50 electrons, and dxy + dx²−y² − (dxz + dyz)/2 − dz² is +0.03, with z along the axis of Vzz. These counts move charge from anions to cations, so they compare only between sites with like neighbours, and to about 0.03 electron. A positive imbalance makes Vzz more positive, but uneven p orbitals, which aren't counted, often outweigh it.", "Where the asymmetry is near 1, Vzz's sign and axis say little."]}, "run_times": {"this_property": ["Our DFT code, r²SCAN+rVV10 single point with electric field gradients (24 atoms, 60 k-points, spin-polarised): 66 s on 16 vCPUs (AMD EPYC).", "Our DFT code, r²SCAN+rVV10 single point (24 atoms, 60 k-points, spin-polarised): 98 s on 16 vCPUs (AMD EPYC).", "Together these used 44 vCPU-minutes."]}}